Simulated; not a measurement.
{"formula": "C18H48Ge4Si", "space_group": "R3", "property": "relaxed structure and formation energy", "method": {"name": "r²SCAN+rVV10", "program": "dft", "known_error": "On molecular and organic crystals with hydrogen in our tests, none with a Hubbard U, it put 14 formation energies 0.1 eV per atom below their measured enthalpies, and made volumes 5% too small, on average. Its competing phases and elements may have used any of our builds. Put on one zero, their energies agreed within 0.13 meV per atom in nine of ten, but about one magnetic run in fifty ended in another state."}, "notes": ["The hull is built from a list of measured and predicted phases of these elements, in the same method. Most of those were relaxed by a learned potential and then loosely by DFT, which in a few left the potential's cell as it was.", "The formation energy leaves out zero-point energy, which matters with so much hydrogen.", "The cohesive energy is relative to free atoms, and not to free molecules.", "An organic compound can lie far above the hull and still keep, since its bonds change only over high barriers.", "The groups are judged by their atoms' distances, and leave out bonds to metals.", "A label such as Ge1 counts that element's sites, in the structure's order.", "Our list of phases has no other structure of this formula, so none was compared.", "In a crystal of molecules, the gap in r²SCAN+rVV10 was typically 35 to 45% narrower than by G₀W₀ in our tests."], "structure": {"cell": {"a": 14.343, "c": 10.739}, "sites": [["Ge", "3a", 0, 0, -0.0012], ["Ge", "9b", 0.0618, 0.8854, 0.09], ["Si", "3a", 0, 0, 0.776], ["C", "9b", 0.0216, 0.1362, 0.7238], ["C", "9b", 0.0323, 0.8686, 0.2694], ["C", "9b", 0.0511, 0.269, 0.0693], ["C", "9b", 0.0534, 0.1646, 0.587], ["C", "9b", 0.078, 0.6724, 0.689], ["C", "9b", 0.1879, 0.4435, 0.421], ["H", "9b", 0.0126, 0.7385, 0.9239], ["H", "9b", 0.0256, 0.6947, 0.0738], ["H", "9b", 0.039, 0.8707, 0.5641], ["H", "9b", 0.0454, 0.2853, 0.9712], ["H", "9b", 0.0542, 0.1118, 0.314], ["H", "9b", 0.063, 0.2436, 0.5653], ["H", "9b", 0.0766, 0.8331, 0.3115], ["H", "9b", 0.0886, 0.1957, 0.7811], ["H", "9b", 0.1015, 0.3455, 0.117], ["H", "9b", 0.1021, 0.4059, 0.7764], ["H", "9b", 0.1144, 0.008, 0.5241], ["H", "9b", 0.1083, 0.3769, 0.396], ["H", "9b", 0.1237, 0.7597, 0.7004], ["H", "9b", 0.1848, 0.1314, 0.2868], ["H", "9b", 0.2007, 0.4361, 0.52], ["H", "9b", 0.1848, 0.7526, 0.3695]], "relaxed_in": "r²SCAN+rVV10", "before_relaxation": {"source": "a measured one from the Crystallography Open Database", "space_group": "R3", "cell": {"a": 14.591, "c": 10.863}, "sites": [["Ge", "3a", 0, 0, 0], ["Ge", "9b", 0.062, 0.8873, 0.0896], ["Si", "3a", 0, 0, 0.7775], ["C", "9b", 0.0221, 0.1334, 0.7265], ["C", "9b", 0.0361, 0.8711, 0.2675], ["C", "9b", 0.0521, 0.2666, 0.0664], ["C", "9b", 0.0535, 0.1627, 0.5909], ["C", "9b", 0.0829, 0.6728, 0.6906], ["C", "9b", 0.1882, 0.447, 0.4242], ["H", "9b", 0.015, 0.7455, 0.9378], ["H", "9b", 0.0157, 0.7009, 0.0722], ["H", "9b", 0.0432, 0.8806, 0.5741], ["H", "9b", 0.05, 0.2801, 0.9784], ["H", "9b", 0.0592, 0.121, 0.305], ["H", "9b", 0.0638, 0.2333, 0.5745], ["H", "9b", 0.0735, 0.8374, 0.3037], ["H", "9b", 0.0822, 0.1875, 0.7769], ["H", "9b", 0.0959, 0.3339, 0.1093], ["H", "9b", 0.1013, 0.4148, 0.7667], ["H", "9b", 0.1137, 0.0028, 0.5376], ["H", "9b", 0.1184, 0.3905, 0.3975], ["H", "9b", 0.1284, 0.7498, 0.6953], ["H", "9b", 0.1732, 0.1332, 0.2828], ["H", "9b", 0.1953, 0.4418, 0.5133], ["H", "9b", 0.1962, 0.7566, 0.3816]]}}, "values": {"formation_energy_eV_per_atom": -0.158, "energy_above_hull_meV_per_atom": 68, "cohesive_energy_eV_per_atom": 3.99, "band_gap_eV": 4.9, "gap_is_direct": false, "least_direct_gap_eV": 4.99, "density_g_per_cm3": 1.52, "volume_Å3_per_atom": 8.98, "magnetic_order": "none", "covalent_groups_of_non_metals_per_formula_unit": {"C9H21Si": 1, "CH3": 9}, "dimensions_of_bonding": 0, "is_polar": true, "nearest_neighbours_Å": {"C–H": 1.09, "Si–C": 1.9, "Ge–C": 1.96, "Ge–Si": 2.39}, "neighbours": {"Ge1": "1 Si at 2.39 Å and 3 Ge at 2.43 Å", "Ge2": "3 C at 1.96 Å and 1 Ge at 2.43 Å [GeC₃, with angles of 106 and 107°]", "Si": "3 C at 1.90 Å and 1 Ge at 2.39 Å [SiC₃, with angles of 112°]", "C1": "1 H at 1.10 Å, 2 C at 1.53 Å (C–C–C 110°) and 1 Si at 1.90 Å", "C2, C3 and C5": "3 H at 1.09 Å and 1 Ge at 1.96 Å", "C4 and C6": "3 H at 1.09 to 1.10 Å and 1 C at 1.53 Å", "H1, H2, H3, H4, H5, H6, H7, H8, H9, H10, H11, H12, H13, H14, H15 and H16": "1 C at 1.09 to 1.10 Å"}, "lowest_mixture_of_other_formulas": [{"formula": "CH4", "space_group": "I-43m", "share_of_atoms": 0.845, "formation_energy_eV_per_atom": -0.258, "structure_is_from": "the Materials Project"}, {"formula": "C", "share_of_atoms": 0.07}, {"formula": "Ge", "share_of_atoms": 0.056}, {"formula": "SiC", "space_group": "P6_3mc", "share_of_atoms": 0.028, "formation_energy_eV_per_atom": -0.324, "structure_is_from": "the Materials Project"}], "energy_above_that_mixture_meV_per_atom": 68}, "measured": ["Measured at 100 K: a = 14.591 Å and c = 10.863 Å (Hlina et al., Organometallics, 2010; COD 4066268). The relaxed volume is 4.5% smaller. In the measured cell, the relaxed fractional coordinates put every atom but H within 0.07 Å of its measured place, and every H within 0.21 Å. A measured place of H is often rough, above all where it was found with X-rays, which hardly see H and put it too near the atom that it is bonded to."], "notes_on_the_results": {"notes": ["DFT reaches this structure both by itself and after a learned potential has taken the relaxation's first steps. No distortion of lower symmetry was looked for, except any that an order of spins or orbitals brings, so the crystal may be unstable against one.", "The strongest bonds, judged by their lengths, form separate Ge₄SiC₁₈H₄₈ groups, and the shortest contact between those is H–H at 2.35 Å. Between atoms other than H it is C–C at 3.59 Å.", "The formation energy is relative to diamond Ge, diamond Si, graphite and H₂ molecules.", "No moments survive from a start with parallel spins.", "The band gap is indirect, from a point near k = (1, 0, 0.11) to Γ. The least direct gap lies at Γ. Here k is in the reciprocal axes of the conventional cell."]}, "run_times": {"relaxation_and_ground_state": ["The learned potential PET-MAD, first guess at the structure, which DFT may not use (71 atoms): 87 s on 4 vCPUs (AMD EPYC).", "r²SCAN+rVV10 single point, 2 runs (71 atoms, 3×3×3 k-mesh, spin-polarised): 15 s each on 16 vCPUs (AMD EPYC).", "r²SCAN+rVV10 relaxation, 4 runs (71 atoms): from 16 s (3×3×3 k-mesh, 5 steps) to 28 s (3×3×3 k-mesh, 9 steps) on 16 vCPUs, summing to 82 s.", "r²SCAN+rVV10 single point with band energies, 3 runs (71 atoms, 3×3×3 k-mesh): from 11 s (bands at 7 k-points) to 28 s (bands at 39 k-points) on 16 vCPUs (AMD EPYC), summing to 52 s.", "Together these used 50 vCPU-minutes."]}}